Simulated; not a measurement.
{"formula": "Sc6Pd5Sn", "space_group": "Cmmm", "property": "optical response and colour of a metal", "method": {"name": "r²SCAN", "program": "dft", "known_error": "In our tests on 21 metals, its reflectance near 633 nm missed the measured one by 4 percentage points in the median, but by 19 to 28 in copper, TiN and AuAl₂, and in an earlier test by 38 in VN."}, "notes": ["The spectrum is that of independent particles, without local fields or spin–orbit coupling. The free electrons' damping isn't calculated, but taken as 0.1 eV. The transitions between bands are smeared by 0.1 eV, and their lifetimes, which would smooth peaks and dips, are left out.", "A reflectance is a flat surface's at normal incidence, and the colour is that of its mirror reflection in daylight. They and ε are means over polarisations. The film is free-standing and has that mean ε, and the sunlight is AM1.5G. The sphere is far smaller than the wavelength, and a value for a range is a mean over photon energy. The dip is the lowest clear local minimum from 390 to 750 nm, and its place is only rough.", "The lowest plasmon is taken as the first energy at which ε₁ rises through zero with an ε₂ under 2, or under 5 if that zero is sharp. The strongest peak of energy loss can lie far higher. Over 8 eV ε₁ often grazes zero, so the plasmon can be many eV wide, and another zero could have counted. Its energy hasn't been tested against measurement."], "values": {"unscreened_plasma_energy_of_free_electrons_eV": 4.17, "least_unscreened_plasma_energy_over_polarisations_eV": 3.89, "polarisation_of_plasmon_and_onset": "along c", "lowest_plasmon_eV": 12.25, "interband_onset_eV": null, "reflectance_percent": {"450 nm": 27, "550 nm": 35, "633 nm": 49, "650 nm": 52}, "permittivity_at_633_nm": {"ε1": -3.3, "ε2": 7.4}, "dip_in_reflectance": {"wavelength_nm": 460, "reflectance_percent": 27}, "interband_ε2": {"0.5 eV": 86, "0.75 eV": 35, "1 eV": 19, "1.25 eV": 10, "1.5 eV": 8.9, "2 eV": 6.9, "3 eV": 6.5, "5 eV": 14}, "plasmonic_quality_−ε1/ε2_at_633_nm": 0.44, "colour_CIELAB": {"L*": 67, "a*": 9, "b*": 13, "C*": 16}, "sunlight_absorbed_by_an_opaque_piece_percent": 42, "daylight_through_a_10_nm_film_percent": 53, "width_of_hyperbolic_range_eV": 0.0, "absorption_of_a_small_sphere_in_water_um2_per_um3": {"400 to 700 nm": 25, "700 to 1350 nm": 8.5}, "mean_interband_ε2_from_800_to_2500_nm": 26}, "structure": {"cell": {"a": 4.726, "b": 14.188, "c": 6.675}, "sites": [["Sc", "4k", 0, 0, 0.2347], ["Sc", "8n", 0, 0.3272, 0.2456], ["Pd", "2b", 0.5, 0, 0], ["Pd", "4i", 0, 0.166, 0], ["Pd", "4j", 0, 0.1577, 0.5], ["Sn", "2c", 0.5, 0, 0.5]], "relaxed_in": "r²SCAN", "starting_structure": "a calculated one from the Alexandria database"}, "ground_state": {"method": "r²SCAN", "program": "dft", "energy_above_hull_meV_per_atom": 35, "magnetic_order": "none"}, "notes_on_the_results": {"notes": ["The free electrons' plasma energy is 4.17 eV (4.0 along a, 3.9 along b and 4.6 along c). The plasmon is given for light polarised along c, where the crystal conducts best. That polarisation's ε₁ first rises through zero at 2.31 eV, but with an ε₂ of 6.8 that is too damped to count as a plasmon. The lowest zero that is sharp, or has little loss, is the plasmon at 12.25 eV.", "Up to 8 eV, the mean ε₂ of the transitions between bands has a local peak of 14 at 4.7 eV. For light polarised along c, the ε₂ of the transitions between bands is already over 1 at 0.3 eV, the lowest energy that is looked at, so no onset is given. A clear window, in which it stays under 1 just above the plasmon, is looked for only where the plasmon lies under 5 eV.", "At 633 nm, depending on the polarisation, it reflects 51% along a, 48% along b and 49% along c, a contrast of 3 points.", "Between 0.5 and 5 eV, a small sphere of it in water absorbs with its most prominent peak at 2.10 eV, where its cross-section for each volume is 31 μm² per μm³ and ε is −1.9 + 6.1i for the polarisation that absorbs most. By 5 eV that cross-section has risen further, to 38. The sphere's plasmon needs ε₁ near −3.5 and a small ε₂.", "From 4.74 eV to 4.95 eV, ε₁ is negative for one polarisation and positive for another, and that is the widest of several such stretches. But to count as hyperbolic it has to be larger in size than ε₂ in both, and no such range is 0.05 eV wide. Within that stretch it comes nearest at 4.84 eV, where ε is 1.1 + 14i along a, 0.21 + 14i along b and −1.3 + 14i along c."]}, "run_times": {"this_property": ["r²SCAN single point with independent-particle optics (12 atoms, 270 k-points, 135-point k-mesh for the optics, 208 bands, k·p interpolation between the k-points): 2.4 min on 4 vCPUs (AMD EPYC)."]}}